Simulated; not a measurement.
{"series": "SiClOC(CH3)(CHC(CH3)(O))* → SiOC(CH3)(CHC(CH3)(O))* + Cl*, on the clean faces of conductors", "what_changes": "the face", "about": "These values are gathered from the members' own records, and the series may have further members that aren't given here. A pair of members is compared in the methods that have both. The methods disagree on it if two put it in opposite orders, each by more than any stated margin, and it's otherwise too close to tell if one is within that margin. Signs are counted likewise. A percentage is null where the mean size is within the margin. Agreement between methods doesn't show that they're right.", "quantities": [{"quantity": "the reaction's energy, in eV", "methods_and_checks": ["Plane-wave PAW DFT. rev-vdW-DF2 made the structures and vibrations, from starts that learned potentials proposed, and r²SCAN+rVV10, optB88-vdW and RPBE are single points on those structures. optB88-vdW is close kin to rev-vdW-DF2, so their agreement shows little, and RPBE has no dispersion, so it binds large fragments too weakly. A star marks what is adsorbed. Each fragment is alone in its cell on a clean face, where a film that grows is crowded and rough. Energies are electronic, with no zero-point energy unless they say so. Against 9 binding energies of H, O and small molecules on Ru, Rh and Ir, derived from measurements, the mean absolute error was 0.33 eV (29% of the mean size) in rev-vdW-DF2, 0.49 (43%) in r²SCAN+rVV10, 0.33 (29%) in optB88-vdW and 0.29 (25%) in RPBE. In rev-vdW-DF2, all of them were too strong. RPBE's error is mostly that of NH₃ and two alkanes, which it binds too weakly or not at all. In rev-vdW-DF2, 7 differences between them of over 0.2 eV (0.61 on average) were 25% off, and 100% had the right sign. So rev-vdW-DF2 missed our pass mark (0.2 eV and 25%, with differences under 50% off and 85% right in sign). Trends between faces are barely tested. No measured case had a halogen, a precursor or a large ligand, or was on Mo or a compound."], "members": [{"member": "CoSi(100)", "rev-vdW-DF2": 0.27, "r²SCAN+rVV10": 0.32, "optB88-vdW": 0.29, "RPBE": 0.12}, {"member": "CoSi₂(110)", "rev-vdW-DF2": 0.48, "r²SCAN+rVV10": 0.29, "optB88-vdW": 0.63, "RPBE": 0.28}, {"member": "CoSi₂(111)", "rev-vdW-DF2": 0.51, "r²SCAN+rVV10": 0.42, "optB88-vdW": 0.57, "RPBE": -0.12}, {"member": "CsCl-type RuSi(110)", "rev-vdW-DF2": 0.87, "r²SCAN+rVV10": 0.79, "optB88-vdW": 0.89, "RPBE": 0.42}, {"member": "IrSi(011)", "rev-vdW-DF2": 0.39, "r²SCAN+rVV10": 0.43, "optB88-vdW": 0.37, "RPBE": 0.23}, {"member": "MnP-type RhSi(011)", "rev-vdW-DF2": 0.46, "r²SCAN+rVV10": 0.52, "optB88-vdW": 0.43, "RPBE": 0.32}, {"member": "NiSi(010)", "rev-vdW-DF2": 0.29, "r²SCAN+rVV10": 0.31, "optB88-vdW": 0.21, "RPBE": 0.01}, {"member": "NiSi(111)", "note": "SiOC(CH3)(CHC(CH3)(O))* moves an atom of the slab by 0.92 Å, so it doesn't simply lie on the face as that was cut.", "rev-vdW-DF2": -0.27, "r²SCAN+rVV10": -0.32, "optB88-vdW": -0.31, "RPBE": -0.69}, {"member": "NiSi₂(111)", "rev-vdW-DF2": -0.04, "r²SCAN+rVV10": 0.02, "optB88-vdW": -0.07, "RPBE": -0.1}, {"member": "PtSi(011)", "rev-vdW-DF2": 0.0, "r²SCAN+rVV10": 0.08, "optB88-vdW": 0.04, "RPBE": -0.02}, {"member": "ScSi(010)", "rev-vdW-DF2": -0.84, "r²SCAN+rVV10": -0.92, "optB88-vdW": -0.86, "RPBE": -0.99}], "agreement": {"margin": 0.05, "all methods but RPBE": {"on_each_member's_sign": {"agree": 9, "disagree": 0, "too_close_to_tell": 2}, "on_each_pair's_order": {"agree": 46, "disagree": 4, "too_close_to_tell": 5}}, "all methods": {"on_each_member's_sign": {"agree": 7, "disagree": 1, "too_close_to_tell": 3}, "on_each_pair's_order": {"agree": 41, "disagree": 8, "too_close_to_tell": 6}}, "r²SCAN+rVV10 against rev-vdW-DF2": {"on_each_member's_sign": {"agree": 9, "disagree": 0, "too_close_to_tell": 2}, "on_each_pair's_order": {"agree": 46, "disagree": 1, "too_close_to_tell": 8}, "mean_difference": -0.0164, "mean_absolute_difference_as_percent_of_the_mean_size": 18.1, "mean_absolute_difference_in_changes_between_members_as_percent_of_their_mean_size": 19.1}, "optB88-vdW against rev-vdW-DF2": {"on_each_member's_sign": {"agree": 9, "disagree": 0, "too_close_to_tell": 2}, "on_each_pair's_order": {"agree": 50, "disagree": 0, "too_close_to_tell": 5}, "mean_difference": 0.00636, "mean_absolute_difference_as_percent_of_the_mean_size": 11.5, "mean_absolute_difference_in_changes_between_members_as_percent_of_their_mean_size": 13.3}, "RPBE against rev-vdW-DF2": {"on_each_member's_sign": {"agree": 7, "disagree": 1, "too_close_to_tell": 3}, "on_each_pair's_order": {"agree": 43, "disagree": 4, "too_close_to_tell": 8}, "mean_difference": -0.242, "mean_absolute_difference_as_percent_of_the_mean_size": 60.2, "mean_absolute_difference_in_changes_between_members_as_percent_of_their_mean_size": 40.4}}}, {"quantity": "the barrier, as the rise from the reactants to the highest of them, the top and the products, in eV", "methods_and_checks": ["Plane-wave PAW DFT. rev-vdW-DF2 made the structures and vibrations, from starts that learned potentials proposed, and r²SCAN+rVV10, optB88-vdW and RPBE are single points on those structures. optB88-vdW is close kin to rev-vdW-DF2, so their agreement shows little, and RPBE has no dispersion, so it binds large fragments too weakly. A star marks what is adsorbed. Each fragment is alone in its cell on a clean face, where a film that grows is crowded and rough. Energies are electronic, with no zero-point energy unless they say so. Against 15 barriers of small molecules on Ru, Rh, Ir and NiAl, derived from measurements (three are those of functionals that match molecular beams, one of them RPBE), the mean absolute error was 0.41 eV (46% of the mean size) in rev-vdW-DF2, 0.50 (55%) in r²SCAN+rVV10, 0.35 (39%) in optB88-vdW and 0.16 (18%) in RPBE. On average rev-vdW-DF2 put the 7 from the gas 0.56 eV (77%) too low, the 5 splittings on the surface 0.29 eV (31%) too low and the 3 recombinations 0.28 eV (22%) too high. In rev-vdW-DF2, 29 differences between them of over 0.2 eV (0.87 on average) were 58% off, and 86% had the right sign. So rev-vdW-DF2 missed our pass mark (0.2 eV and 25%, with differences under 50% off and 85% right in sign). RPBE met it. Trends between faces are barely tested. No measured case had a halogen, a precursor or a large ligand, or was on Mo or a silicide."], "members": [{"member": "CoSi(100)", "rev-vdW-DF2": 0.6, "r²SCAN+rVV10": 0.67, "optB88-vdW": 0.61, "RPBE": 0.52}, {"member": "CoSi₂(110)", "rev-vdW-DF2": 0.75, "r²SCAN+rVV10": 0.73, "optB88-vdW": 0.79, "RPBE": 1.1}, {"member": "CoSi₂(111)", "rev-vdW-DF2": 1.01, "r²SCAN+rVV10": 1.13, "optB88-vdW": 1.02, "RPBE": 1.16}, {"member": "CsCl-type RuSi(110)", "rev-vdW-DF2": 0.98, "r²SCAN+rVV10": 0.96, "optB88-vdW": 0.96, "RPBE": 0.61}, {"member": "IrSi(011)", "rev-vdW-DF2": 0.42, "r²SCAN+rVV10": 0.43, "optB88-vdW": 0.46, "RPBE": 0.34}, {"member": "MnP-type RhSi(011)", "rev-vdW-DF2": 0.46, "r²SCAN+rVV10": 0.54, "optB88-vdW": 0.46, "RPBE": 0.37}, {"member": "NiSi(010)", "rev-vdW-DF2": 0.75, "r²SCAN+rVV10": 0.75, "optB88-vdW": 0.69, "RPBE": 0.7}, {"member": "NiSi(111)", "note": "SiOC(CH3)(CHC(CH3)(O))* moves an atom of the slab by 0.92 Å, so it doesn't simply lie on the face as that was cut.", "rev-vdW-DF2": 0.69, "r²SCAN+rVV10": 0.7, "optB88-vdW": 0.78, "RPBE": 0.73}, {"member": "NiSi₂(111)", "rev-vdW-DF2": 0.68, "r²SCAN+rVV10": 0.85, "optB88-vdW": 0.67, "RPBE": 0.74}, {"member": "PtSi(011)", "rev-vdW-DF2": 0.41, "r²SCAN+rVV10": 0.54, "optB88-vdW": 0.45, "RPBE": 0.54}, {"member": "ScSi(010)", "rev-vdW-DF2": 0.05, "r²SCAN+rVV10": 0.06, "optB88-vdW": 0.02, "RPBE": 0.0}], "agreement": {"margin": 0.05, "all methods but RPBE": {"on_each_member's_sign": {"agree": 10, "disagree": 0, "too_close_to_tell": 1}, "on_each_pair's_order": {"agree": 44, "disagree": 4, "too_close_to_tell": 7}}, "all methods": {"on_each_member's_sign": {"agree": 10, "disagree": 0, "too_close_to_tell": 1}, "on_each_pair's_order": {"agree": 39, "disagree": 8, "too_close_to_tell": 8}}, "r²SCAN+rVV10 against rev-vdW-DF2": {"on_each_member's_sign": {"agree": 10, "disagree": 0, "too_close_to_tell": 1}, "on_each_pair's_order": {"agree": 44, "disagree": 2, "too_close_to_tell": 9}, "mean_difference": 0.0509, "mean_absolute_difference_as_percent_of_the_mean_size": 9.4, "mean_absolute_difference_in_changes_between_members_as_percent_of_their_mean_size": 24.1}, "optB88-vdW against rev-vdW-DF2": {"on_each_member's_sign": {"agree": 10, "disagree": 0, "too_close_to_tell": 1}, "on_each_pair's_order": {"agree": 46, "disagree": 1, "too_close_to_tell": 8}, "mean_difference": 0.01, "mean_absolute_difference_as_percent_of_the_mean_size": 5.1, "mean_absolute_difference_in_changes_between_members_as_percent_of_their_mean_size": 15.1}, "RPBE against rev-vdW-DF2": {"on_each_member's_sign": {"agree": 10, "disagree": 0, "too_close_to_tell": 1}, "on_each_pair's_order": {"agree": 42, "disagree": 4, "too_close_to_tell": 9}, "mean_difference": 0.000909, "mean_absolute_difference_as_percent_of_the_mean_size": 21.3, "mean_absolute_difference_in_changes_between_members_as_percent_of_their_mean_size": 63.6}}}]}